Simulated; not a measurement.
{"formula": "Na2Ta4O11", "space_group": "R-3c", "property": "point defect", "of": {"defect": "Na vacancy"}, "method": {"name": "HSE06 supercell at one k-point, with the atoms held where r²SCAN left them after a search in PBEsol, and corrected for its size", "program": "VASP 6.6.1, with our DFT code for the band gap and the permittivities, and pydefect 0.10.1 for the correction", "known_error": "This sort of defect wasn't checked systematically, but donors' levels deeper than 0.1 eV were 0.3 eV from measured ones on average, and anion vacancies' 0.5 eV; it binds localised holes less deeply than our study in r²SCAN, by up to 2 eV in the widest gaps."}, "notes": ["Charges from +1 to −1 were calculated, in a supercell of 102 atoms whose images lie 10.8 Å apart. There, at one mean-value k-point, away from Γ, VASP relaxed eight defect structures with PBEsol, and then, with r²SCAN, the best at each charge that the defect held. A relaxation stops, often at its first step in the second functional, once it is predicted to gain under 4 meV more in the first or 8 meV in the second, and that gain is counted. One that runs out of steps may have up to 50 meV left. The size correction (after Kumagai and Oba) uses a static permittivity of 43 to 75 by axis.", "Only the nearest neighbours are listed, so longer bonds may be left out.", "In such a compound of Ta, HSE06's gap may be too wide as well as too narrow, and the levels' depths err with it.", "The remaining notes are on the crystal's structure and ground state.", "In a wide-gap oxide of Ti, V, Nb, Ta, Mo or W, the gap in r²SCAN is typically 0 to 15% below the measured edge of absorption, by our tests.", "With spin–orbit coupling a gap in r²SCAN is usually too narrow, so it needn't be nearer the real one than the gap without."], "caution": "Some of these results are doubtful; see the notes after them.", "structure": {"cell": {"a": 6.212, "c": 36.685}, "sites": [["Na", "12c", 0, 0, 0.1655], ["Ta", "6b", 0, 0, 0], ["Ta", "18e", 0.3633, 0, 0.25], ["O", "12c", 0, 0, 0.0939], ["O", "18e", 0.752, 0, 0.25], ["O", "36f", 0.0319, 0.2775, 0.5307]], "relaxed_in": "r²SCAN", "starting_structure": "a measured one from the Crystallography Open Database"}, "values": {"host_band_gap_eV": 5.01, "stable_charges": null, "transition_levels": [{"charges": "+1/0", "above_valence_band_eV": null, "below_conduction_band_eV": null}, {"charges": "0/-1", "above_valence_band_eV": null, "below_conduction_band_eV": null}]}, "ground_state": {"method": "r²SCAN", "program": "our DFT code", "energy_above_hull_meV_per_atom": 0, "magnetic_order": "none"}, "notes_on_the_results": {"notes": ["VASP then ran HSE06 on three of the defect's structures and on the perfect cell, with the atoms held. Those are the states that were stable in r²SCAN or might become so, and the hybrid hasn't tested any other charge. The valence-band top is the perfect cell's highest level, moved by r²SCAN's step from its k-point to the true top, and the gap of 5.0 eV is HSE06's by our DFT code. These values leave out spin–orbit coupling, which narrows the ground state's gap by 0.13 eV.", "The study in r²SCAN has these doubts. With the Fermi level at the valence-band top, Ta on Na's site and a distant vacancy of Ta together cost 5.2 eV less, so there this vacancy may turn into such a pair. A hole traps itself beside it by 0.91 eV, and in the perfect crystal by 0.77 eV, so the defect hardly binds it, and the energy and levels at a charge of 0 aren't counted. The hybrid ran only on its structures, so a level beside a charge of 0 isn't settled here either.", "As the Fermi level rises through the gap, the defect's charge seems to go from +1 to 0, then −1. (+1/0) isn't settled, and came out 0.73 eV above the valence-band top and 4.28 eV below the conduction-band bottom. (0/−1) isn't settled, and came out 0.84 eV above the valence-band top and 4.18 eV below the conduction-band bottom.", "Counting from the valence-band top, the study from r²SCAN's energies, in the same gap, has (+1/0) unsettled at 0.42 eV; (0/−1) at 0.91 eV. That study's energy at a charge of 0 isn't plain r²SCAN's, whose self-interaction tends to spread a carrier. The trapped hole's energy is taken from its orbital, as calculated in the same structure without that carrier. Not all of that study's levels are settled.", "At a charge of −1, its 7 nearest O (at first 2.45 to 2.72 Å away) move about 0.1 Å outwards. At a charge of 0, with one unpaired electron and 74% of the atoms' spin on one O, its 7 nearest O (at first 2.45 to 2.72 Å away) move about 0.05 Å outwards. At a charge of +1, one O atom nearby moves 1.0 Å, and then has 1 O at 1.49 Å.", "At a charge of +1, HSE06 leaves a force of 1.1 eV/Å, net of any in the perfect cell, on an atom, so that state might gain up to some tenths of an eV by relaxing. With self-interaction taken out, the study in r²SCAN traps a hole 0.91 eV from the valence-band top, at a charge of 0. Methods can differ by half an eV or more on such a carrier, even on one structure.", "The remaining notes are on the crystal's structure and ground state.", "The ground state's band edges weren't searched for again with spin–orbit coupling, so its gap with that may be too wide."]}, "run_times": {"this_property": ["Our DFT code, r²SCAN single point (34 atoms, 32 k-points): 26 s on 4 vCPUs (Intel Xeon).", "Our DFT code, HSE06 single point (34 atoms, 16 k-points): 34 s on 16 vCPUs (AMD EPYC).", "Our DFT code, r²SCAN single point with band energies (34 atoms, 50 k-points, bands at 4 k-points): 13 s on 4 vCPUs (AMD EPYC).", "Our DFT code, r²SCAN DFPT Γ-point phonons, permittivity and Born charges with their ground state (34 atoms, 32 k-points, further k-points of its own for the field's response): 93 s on 16 vCPUs (AMD EPYC).", "pydefect, finite-size charge corrections, 17 runs: 2 to 4 s each on 4 vCPUs, summing to 49 s.", "Its runs, timed or not, include those on the perfect crystal, and the semilocal search for the defect's structures."]}}